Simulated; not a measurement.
{"formula": "In2Te3", "space_group": "Imm2", "property": "the electronic and static permittivities, Born charges and optical vibrations at Γ", "method": {"name": "the dielectric response, starting from the crystal as relaxed in HSE06", "program": "our DFT code", "as_run": ["Our DFT code calculated the response to a field and the vibrations at Γ by perturbation theory in HSE06, for the relaxed crystal. The force constants come from a coarser k-mesh than usual, and are corrected by the change that r²SCAN shows between the two."], "in_general": "Perturbation theory gives the electronic permittivity and, except in most magnets, the Born charges. Where it can't take the ground state's functional, another stands in. Harmonic vibrations give the ions' part. Against measurements, r²SCAN's electronic permittivity was typically 5% off (HSE06's 2%), at worst 31% high or 66% low, and the top frequency 3%. Across 120 crystals, r²SCAN's static permittivity was typically 4% off below 20, and 21% above. Our DFT code gives the electrons' response and force constants. A repeat uses VASP. Our own scripts take slopes where runs give only forces or Berry phases, impose symmetry and sum rules, find the modes, and apply Gonze and Lee's formulas.", "caveats": ["The real crystal is zinc blende with a third of its In sites empty, at random or in a large superstructure. This is a small ordered model of it, in Imm2."]}, "notes": ["Our DFT code calculated the response to a field and the vibrations at Γ by perturbation theory in HSE06, for the relaxed crystal. The force constants come from a coarser k-mesh than usual, and are corrected by the change that r²SCAN shows between the two."], "caution": "Some of these results are doubtful; see the notes after them.", "structure": {"cell": {"a": 4.418, "b": 13.334, "c": 6.343}, "sites": [["In", "4d", 0, 0.1601, 0], ["Te", "2a", 0, 0, 0.2686], ["Te", "4d", 0, 0.346, 0.2155]], "relaxed_in": "HSE06", "starting_structure": "a calculated one from the Materials Project"}, "values": {"electronic_permittivity": null, "static_permittivity": null, "refractive_index": null, "birefringence": null, "lowest_optical_vibration_at_Γ_in_cm⁻¹": null, "highest_vibration_at_Γ_without_the_longitudinal_shift_in_cm⁻¹": null, "highest_vibration_at_Γ_with_the_longitudinal_shift_in_cm⁻¹": null}, "notes_on_the_results": {"notes": ["This tool's values are printed only as calculated, and are too unsure to count as results. The response to a field didn't converge with the k-points of our usual mesh, and no finer one was run.", "Electronic permittivity ε∞, with the ions held: 7.61 along a, 7.80 along b and 7.48 along c, with a mean of 7.63. Well below the gap and above the vibrations, the mean gives a refractive index of 2.763, and the birefringence is 0.058.", "Born charges in e, as means over directions: In +2.79, Te1 −1.61 (principal values −2.54, −1.53 and −0.75), Te2 −1.98 (principal values −2.57, −2.48 and −0.90). For a shift and a field along c they are +2.58, −1.53 and −1.82.", "Static permittivity, with the ions free and the cell held: 14.2 along a, 10.1 along b and 9.90 along c, with a mean of 11.4. Of the 3.77 that the ions add to the mean, 1.16 comes from the vibration at 137 cm⁻¹ (kinetic energy 51% In and 49% Te), 1.05 from that at 26 cm⁻¹ (89% Te and 11% In) and 0.55 from that at 160 cm⁻¹ (53% Te and 47% In). The polar vibrations' mean frequency, weighted by what each adds and taken over inverse squares, is 47 cm⁻¹.", "Optical vibrations at Γ, without the longitudinal shift, in cm⁻¹: 26*, 48, 63*, 73*, 94*, 132*, 137*, 139, 159*, 160*, 183*, 186*. Those marked * are infrared-active. The lowest one's kinetic energy is 89% Te and 11% In, and the highest one's 62% In and 38% Te. With the field that a long polar wave brings, the highest frequency in any direction is 200 cm⁻¹, and that vibration's kinetic energy is 56% In and 44% Te."], "on_the_method": {"caveats": ["This tool's values are printed only as calculated, and are too unsure to count as results."]}}, "run_times": {"this_calculation": ["Our DFT code, HSE06 DFPT Γ-point phonons with their ground state (5 atoms, 72 k-points): 7.4 min on 32 vCPUs (Intel Xeon).", "Our DFT code, r²SCAN DFPT Γ-point phonons with their ground state, 2 runs (5 atoms): 51 s (72 k-points) and 2.4 min (192 k-points) on 16 vCPUs.", "Our DFT code, HSE06 single point (5 atoms, 48 k-points): 40 s on 16 vCPUs (Intel Xeon).", "Our DFT code, HSE06 DFPT permittivity and Born charges with their ground state (5 atoms, 48 k-points): 12 min on 16 vCPUs (AMD EPYC).", "Our DFT code, r²SCAN DFPT permittivity and Born charges with their ground state (5 atoms, 48 k-points): 2.3 min on 4 vCPUs (Intel Xeon).", "Our DFT code, r²SCAN DFPT permittivity and Born charges with their ground state (5 atoms, 192 k-points, 2,288-point k-mesh for the field's response in a reduced basis, 4,576-point k-mesh for the sum of the electric susceptibility): 22 min on 16 vCPUs (Intel Xeon).", "Together these used 14 vCPU-hours."]}}